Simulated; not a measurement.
{"formula": "Ir4PdAl5", "space_group": "P4/mmm", "property": "relaxed structure and formation energy", "method": {"name": "r²SCAN", "program": "our DFT code", "known_error": "On alloys and other crystals with few anions or none in our tests, it missed measured formation enthalpies by 0.05 eV per atom and volumes by 1.5% on average. Its competing phases and elements may have used one too. Put on one zero, their energies agreed within 0.13 meV per atom in nine of ten, but about one magnetic run in fifty ended in another state."}, "notes": ["A learned potential took the relaxation's first steps, and DFT finished it. No distortion of lower symmetry was looked for, except any that an order of spins or orbitals brings, so the crystal may be unstable against one.", "The values with spin–orbit coupling rest on a further run, with no atom moved. All the others leave it out. In our tests on six compounds, our DFT code and VASP differed by 0.01 eV per atom on average in the coupling's effect on the formation energy.", "The hull is built from a list of measured and predicted phases of these elements, in the same method. Most of those were relaxed by a learned potential and then loosely by DFT, which in a few left the potential's cell as it was.", "In our tests the cohesive energies of 22 transition metals missed by 0.4 eV per atom on average, and a compound carries its elements' errors in proportion.", "The states at the Fermi level are averaged over about 0.1 eV.", "A label such as Ir1 counts that element's sites, in the structure's order.", "The formation energy is relative to fcc Ir, fcc Pd (ferromagnetic in r²SCAN, unlike the real metal; the moments lower that metal by about 10 meV per Pd atom) and fcc Al.", "Our list of phases has no other structure of this formula, so none was compared."], "values": {"formation_energy_eV_per_atom": -1.007, "energy_above_hull_meV_per_atom": 8, "cohesive_energy_eV_per_atom": 6.06, "band_gap_eV": 0.0, "states_at_fermi_level_per_eV_per_atom": 0.14, "unenhanced_sommerfeld_coefficient_mJ_per_K2_per_mol_of_atoms": 0.32, "density_g_per_cm3": 12.34, "volume_Å3_per_atom": 13.6, "magnetic_order": "none", "formation_energy_with_spin_orbit_eV_per_atom": -0.983, "band_gap_with_spin_orbit_eV": 0.0, "states_at_fermi_level_with_spin_orbit_per_eV_per_atom": 0.14, "dimensions_of_bonding": 3, "is_polar": false, "nearest_neighbours_Å": {"Ir–Al": 2.58, "Pd–Al": 2.66}, "neighbours": {"Ir1": "8 Al (4 at 2.59 and 4 at 2.61 Å) and 5 Ir (4 at 2.95 and 1 at 3.07 Å)", "Ir2": "8 Al (4 at 2.58 and 4 at 2.60 Å) and 6 Ir (4 at 2.95, 1 at 3.04 and 1 at 3.07 Å)", "Pd": "8 Al at 2.66 Å and 4 Pd at 2.95 Å", "Al1": "8 Ir at 2.58 Å and 4 Al at 2.95 Å", "Al2": "4 Ir at 2.61 Å, 4 Pd at 2.66 Å and 4 Al at 2.95 Å", "Al3": "8 Ir (4 at 2.59 and 4 at 2.60 Å) and 4 Al at 2.95 Å"}, "shortest_distances_of_other_pairs_Å": {"Ir–Pd": 3.22}, "lowest_mixture_of_other_formulas": [{"formula": "IrAl", "space_group": "Pm-3m", "share_of_atoms": 0.8, "formation_energy_eV_per_atom": -1.037, "structure_is_from": "the Materials Project"}, {"formula": "PdAl", "space_group": "P2_13", "share_of_atoms": 0.2, "formation_energy_eV_per_atom": -0.926, "structure_is_from": "the Materials Project"}], "energy_above_that_mixture_meV_per_atom": 8}, "structure": {"cell": {"a": 2.95, "c": 15.626}, "sites": [["Ir", "2g", 0, 0, 0.206], ["Ir", "2g", 0, 0, 0.4028], ["Pd", "1a", 0, 0, 0], ["Al", "1d", 0.5, 0.5, 0.5], ["Al", "2h", 0.5, 0.5, 0.1056], ["Al", "2h", 0.5, 0.5, 0.3038]], "relaxed_in": "r²SCAN", "before_relaxation": {"source": "a calculated one from the Alexandria database", "space_group": "P4/mmm", "cell": {"a": 2.948, "c": 16.039}, "sites": [["Ir", "2g", 0, 0, 0.2052], ["Ir", "2g", 0, 0, 0.4024], ["Pd", "1a", 0, 0, 0], ["Al", "1d", 0.5, 0.5, 0.5], ["Al", "2h", 0.5, 0.5, 0.1057], ["Al", "2h", 0.5, 0.5, 0.3035]]}}, "notes_on_the_results": {"notes": ["The relaxed crystal is itself among the listed phases, one from Alexandria.", "No lower state came from starting with parallel spins. The first, coarse run had moments, which died in the relaxation."]}, "run_times": {"relaxation_and_ground_state": ["The learned potential PET-MAD, first guess at the structure, which DFT may not use (10 atoms): 12 s on 4 vCPUs (AMD EPYC).", "Our DFT code, r²SCAN single point, 5 runs (10 atoms): from 9 s (64 k-points, spin-polarised) to 17 s (676 k-points) on 4 vCPUs (AMD EPYC), summing to 67 s.", "Our DFT code, r²SCAN relaxation, 3 runs (10 atoms): from 10 s (676 k-points, 5 steps) to 18 s (324 k-points, spin-polarised, 7 steps) on 16 vCPUs (AMD EPYC), summing to 46 s.", "Our DFT code, r²SCAN single point with band energies (10 atoms, 507 k-points, bands at 169 k-points): 8 s on 16 vCPUs (AMD EPYC).", "Our DFT code, r²SCAN single point with density of states (10 atoms, 162 k-points, 1,296-point k-mesh for the density of states): 16 s on 4 vCPUs (AMD EPYC).", "Our DFT code, r²SCAN+SOC single point with density of states (10 atoms, 162 k-points, 1,296-point k-mesh for the density of states): 17 s on 16 vCPUs (AMD EPYC).", "Together these used 25 vCPU-minutes."]}}